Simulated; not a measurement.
{"material": "amorphous Si₈₅Mg₁₅ oxynitride with 24% N", "family": "silicate, aluminate and oxynitride glasses", "design": {"Al": 0, "Mg": 15, "Sr": 0, "La": 0, "Y": 0, "Sc": 0, "Ta": 0, "Ti": 0, "nitrogen": 24}, "nominal_atomic_percent": {"Si": 32.05, "Mg": 5.66, "O": 47.34, "N": 14.95}, "method": "A learned potential (a NEP fitted to r²SCAN) cooled 16 melts of about 401 atoms from 4182 K at 7 K/ps in LAMMPS. Anions were kept from pairing in the melts, and any percentage of N in the name is of the anions. The densities and neighbours are the potential's, at 300 K, over the 16 that stayed amorphous. The mean coordination counts the anions around a cation, which lie within 2.7 Å of Mg and 2.1 Å of Si, or 0.1 Å more for nitrogen. The neighbours are counted in the same way. The rest are means over small cells, which the potential quenched faster. r²SCAN in the DFT code relaxed the atoms without spin, in a cell whose volume the potential had set, and HSE06 was run on the result. A gap lies between a cell's highest filled and lowest empty levels at Γ, so tail and defect states count. The formation energy is from the elements' crystals and O₂ and N₂ molecules, with no correction. The quench is many orders of magnitude faster than any real melt's, and the glass has no hydrogen or pores, so a deposited film may be denser or lighter. This composition may crystallise, unmix or lose nitrogen when it is really melted.", "check_against_measurements": {"summary": "This method's density was compared with 56 measurements on bulk silicate, aluminate and oxynitride glasses, of which 23 were new after the potential's last refit. It was 4% low on average and 11% low at worst, in the only glass with Ta, and a change between two glasses was off by 3.7% (root mean square). Only one glass had Ti, and every one with nitrogen also had Mg, Sr, Sc, Y or La. The number density is the same quantity over the known mean mass, so it has the same errors. No deposited film was compared, and nor was any gap, formation energy or coordination number.", "properties": {"density": {"bar": "met", "least_change_taken_as_resolved": "8%"}, "number density": {"bar": "met", "least_change_taken_as_resolved": "8%"}}}, "density_g_per_cm3": {"mean": 2.534, "standard_error": 0.011}, "atoms_per_nm3": {"mean": 76.134, "standard_error": 0.337}, "mean_coordination": {"mean": 4.093, "standard_error": 0.006}, "formation_energy_ev_per_atom": {"mean": -2.398, "standard_error": 0.009}, "r2scan_gap_ev": {"mean": 3.659, "standard_error": 0.216}, "hse06_gap_ev": {"mean": 4.612, "standard_error": 0.23}, "each_glass_density_g_per_cm3": [2.594, 2.541, 2.553, 2.425, 2.505, 2.498, 2.508, 2.593, 2.538, 2.554, 2.529, 2.5, 2.508, 2.602, 2.568, 2.531], "neighbours": {"Mg": {"O": {"number": 3.579, "distance_angstrom": 2.109}, "N": {"number": 1.017, "distance_angstrom": 2.169}}, "Si": {"O": {"number": 2.747, "distance_angstrom": 1.639}, "N": {"number": 1.257, "distance_angstrom": 1.729}}}, "small_cells": {"asked": 6, "relaxed": 6, "with_hse06": 6, "whose_relaxation_ended_early": 0, "with_crystalline_order": 0}, "run_times": ["a learned potential's quench at 7 K/ps in LAMMPS, 4 melts to a run, 4 runs (400 to 403 atoms): 3,280 to 4,718 s each on 4 vCPUs (AMD EPYC, Intel Xeon).", "a learned potential's quench of 6 small cells in LAMMPS (80 atoms): 220 s on 4 vCPUs (AMD EPYC).", "r²SCAN relaxation, 6 runs (79 to 82 atoms): 34 to 53 s each on 16 vCPUs (Intel Xeon).", "r²SCAN single point, 6 runs (79 to 82 atoms): 9 to 14 s each on 16 vCPUs (Intel Xeon).", "HSE06 single point, 6 runs (79 to 82 atoms): 18 to 33 s each on 16 vCPUs (AMD EPYC, Intel Xeon)."]}